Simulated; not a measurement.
{"material": "amorphous Sb₄₆Te₅₄", "family": "infrared chalcogenide glasses", "design": {"base": "Te", "second": "Sb", "second_percent": 46, "third": null, "third_percent": 0, "fourth": null, "fourth_percent": 0}, "nominal_atomic_percent": {"Sb": 46.0, "Te": 54.0}, "method": "One cell of this glass, which learned potentials quenched from the melt and DFT then relaxed. One cell's values scatter about the glass's. The melts were cooled under a load, which was chosen to bring six trial glasses near their measured densities. So fast a quench leaves more disorder than a real glass has, and the composition may really crystallise or unmix. VASP then calculated the cells in r²SCAN+rVV10 at one k-point, without spin. A cell counts as relaxed if no force is over 0.15 eV/Å. A learned potential proposes how the ions follow a strain or a field, and directions in which it slides are pinned. That can leave one cell's modulus a fifth too high. The moduli are Voigt's averages, an upper bound. Neighbours are counted within 0.4 Å of the sum of their covalent radii but not across four-membered rings, and their means are over the atoms. The mean bond length averages each kind of bond's median. The formation energy is from the elements' crystals and molecules, whose runs had their own cutoff and k-meshes, with no correction. The electrons' responses are plain r²SCAN's. The spectrum is of independent electrons on a finer mesh, with the empty bands raised by HSE06's shift. Tauc's line is fitted where α is 100,000 to 400,000 per cm. The index is at 1550 nm, from that spectrum alone. The index leaves out the defects' absorption, below the Tauc gap or under 0.25 eV in r²SCAN. A nearly gapless cell's index can be a fifth from the others'.", "check_against_measurements": {"summary": "Against measurements on chalcogenide films and glasses, this method's mean error, and its root-mean-square error in a change, were: density 3% low and 4% (32 cases, and 1 with no value); Young's modulus 14% low and 20% (32 cases); index 7% high and 11% (18 cases); dielectric constant κ 4% high and 24% (8 cases, and 2 with no value); Tauc gap 22% low and 29% (27 cases). Over amorphous materials of all sorts, they were 1% high and 2% for 50 bond lengths, and 1% high and 13% for 53 coordination numbers. Between like materials the Tauc gap did no better than predicting no change. There were too few cases to judge dielectric constant κ. No formation energy or thermal conductivity was compared.", "properties": {"density": {"bar": "met", "least_change_taken_as_resolved": "10%"}, "Young's modulus": {"bar": "missed, with an error in a change of 20%, against a bar of 13% and 44% for predicting no change", "least_change_taken_as_resolved": "22%"}, "refractive index": {"bar": "missed, with an error in a change of 11%, against a bar of 3.5% and 22% for predicting no change", "least_change_taken_as_resolved": "13%"}, "mean bond length": {"bar": "missed, with an error in a change of 2.7% among films, against a bar of 2% and 22% for predicting no change", "least_change_taken_as_resolved": "4%"}, "mean coordination number": {"bar": "missed, with an error in a change of 13% (15% among films), against a bar of 10% and 69% for predicting no change", "least_change_taken_as_resolved": "17%"}}, "failed": {"Tauc gap, between like materials": "an error in a change of 29%, against a bar of 9% and 24% for predicting no change"}}, "atoms_in_the_cell": {"Sb": 46, "Te": 54}, "density_g_per_cm3": 5.861, "youngs_modulus_gpa": 18.179, "mean_coordination": 2.68, "mean_bond_length_angstrom": 2.897, "formation_energy_ev_per_atom": 0.016, "bulk_modulus_gpa": 17.323, "shear_modulus_gpa": 6.86, "failures": [], "structure_from_the_learned_potential": {"cubic_cell_side_angstrom": 14.996, "positions_angstrom": {"Sb": [[6.595, 12.555, 4.238], [10.895, 2.901, 9.454], [1.408, 5.08, 11.963], [2.248, 7.355, 0.224], [0.813, 0.1, 0.724], [4.113, 14.148, 9.828], [13.338, 10.826, 10.208], [2.898, 1.815, 4.166], [14.313, 5.482, 8.059], [9.84, 6.583, 10.712], [7.672, 4.594, 7.309], [12.859, 3.581, 0.368], [14.933, 11.172, 3.773], [0.553, 2.789, 7.843], [2.862, 7.21, 10.575], [5.724, 0.326, 1.698], [8.721, 10.835, 5.163], [12.207, 14.212, 3.369], [10.184, 5.823, 13.52], [8.006, 1.98, 4.29], [7.452, 7.2, 1.144], [9.266, 10.516, 12.396], [2.045, 0.533, 11.528], [7.339, 7.861, 11.493], [8.055, 14.906, 7.977], [14.384, 11.014, 13.9], [12.901, 8.118, 4.921], [5.046, 9.987, 2.845], [0.075, 14.446, 9.617], [2.646, 12.5, 6.712], [2.544, 3.291, 0.325], [12.386, 7.299, 1.499], [3.001, 11.488, 0.787], [8.746, 11.481, 1.189], [5.186, 3.037, 7.627], [14.713, 14.989, 4.74], [13.839, 5.353, 4.878], [9.654, 0.931, 14.963], [8.701, 11.883, 9.908], [11.002, 4.611, 4.689], [1.291, 8.743, 4.642], [5.496, 5.912, 10.202], [11.89, 14.008, 7.963], [0.745, 9.297, 7.456], [5.121, 10.33, 9.204], [6.295, 2.374, 13.051]], "Te": [[3.99, 1.026, 14.294], [10.196, 7.36, 4.875], [6.197, 1.442, 9.827], [3.973, 5.203, 13.833], [2.704, 3.104, 10.378], [10.986, 2.821, 13.23], [9.486, 2.147, 6.921], [3.678, 9.793, 5.671], [2.503, 0.397, 7.607], [13.28, 1.847, 6.298], [10.59, 5.075, 1.745], [11.77, 9.227, 11.949], [13.849, 1.971, 10.169], [11.373, 1.824, 2.665], [9.953, 13.744, 5.876], [3.963, 7.24, 2.439], [8.387, 14.051, 2.472], [0.286, 2.102, 2.849], [1.592, 12.806, 13.68], [2.452, 4.077, 5.719], [13.114, 8.287, 7.74], [10.707, 10.848, 3.115], [3.522, 9.212, 13.452], [9.839, 8.435, 0.065], [0.256, 9.487, 1.189], [13.719, 5.605, 10.779], [6.154, 9.454, 0.003], [14.62, 12.165, 6.559], [13.338, 13.729, 0.81], [11.318, 5.174, 7.695], [13.333, 6.223, 14.002], [7.141, 8.552, 4.082], [8.398, 4.098, 10.446], [5.77, 6.844, 7.602], [10.103, 14.886, 10.07], [11.164, 11.28, 8.381], [7.891, 9.312, 8.861], [2.304, 11.767, 9.458], [2.128, 12.947, 3.179], [14.725, 5.612, 2.235], [4.425, 3.493, 2.476], [10.406, 12.502, 14.113], [7.298, 5.644, 13.68], [5.75, 0.928, 5.739], [5.71, 12.364, 7.273], [14.948, 1.901, 13.658], [13.278, 13.239, 11.659], [5.84, 11.937, 11.403], [2.052, 6.649, 7.926], [7.801, 0.019, 12.897], [5.433, 12.885, 0.109], [7.468, 2.601, 0.821], [7.309, 4.682, 4.426], [0.737, 9.192, 12.182]]}}, "structure_relaxed_by_dft": {"cubic_cell_side_angstrom": 15.24, "positions_angstrom": {"Sb": [[6.645, 12.663, 4.539], [11.249, 2.766, 9.049], [1.456, 5.371, 12.09], [2.278, 7.563, 0.27], [0.936, 0.045, 0.747], [4.245, 14.52, 10.239], [13.483, 11.013, 10.379], [2.756, 1.842, 4.228], [14.715, 5.641, 8.112], [10.036, 6.63, 10.98], [7.833, 4.81, 7.343], [12.737, 2.964, 0.547], [0.024, 11.524, 4.013], [0.458, 2.817, 8.015], [3.098, 7.364, 10.686], [5.645, 0.203, 1.675], [8.851, 10.949, 5.276], [12.493, 14.265, 3.322], [10.287, 5.658, 13.707], [7.653, 2.318, 4.284], [7.653, 7.221, 1.143], [9.399, 10.644, 12.647], [1.742, 0.757, 11.744], [7.47, 7.779, 11.701], [8.179, 15.219, 7.761], [14.782, 11.198, 14.151], [12.95, 8.686, 4.781], [5.195, 10.146, 2.953], [14.768, 15.181, 9.922], [2.954, 12.879, 6.922], [2.549, 3.377, 0.417], [12.787, 7.038, 1.239], [3.051, 11.662, 0.892], [8.436, 11.923, 1.221], [5.381, 3.276, 7.929], [14.873, 0.111, 4.753], [14.538, 6.211, 4.836], [9.533, 0.409, 15.183], [8.735, 11.978, 10.166], [11.893, 4.69, 4.978], [1.377, 9.049, 4.915], [5.618, 5.904, 10.287], [12.034, 14.066, 8.019], [0.749, 9.55, 7.696], [5.198, 10.354, 9.515], [6.397, 2.284, 13.314]], "Te": [[3.939, 1.127, 14.481], [10.548, 7.258, 4.594], [6.551, 1.477, 9.817], [3.956, 5.325, 14.231], [2.575, 3.246, 10.551], [11.125, 2.108, 13.621], [9.506, 2.226, 6.447], [3.804, 10.133, 5.819], [2.842, 0.463, 8.072], [13.414, 1.946, 6.375], [11.055, 4.869, 1.908], [11.962, 9.455, 12.196], [13.655, 2.449, 10.673], [11.202, 1.472, 2.66], [10.245, 13.848, 5.846], [3.888, 7.486, 2.575], [8.251, 14.344, 2.795], [0.129, 2.128, 2.774], [1.73, 13.042, 13.97], [2.109, 3.98, 5.901], [13.333, 8.554, 7.625], [10.494, 10.949, 2.971], [3.63, 9.403, 13.705], [10.109, 8.161, 15.115], [0.472, 9.885, 1.267], [14.231, 6.295, 10.757], [6.392, 9.514, 0.142], [15.14, 12.56, 6.729], [13.697, 13.927, 0.785], [11.766, 5.324, 7.841], [13.373, 5.733, 14.09], [7.234, 8.675, 4.228], [9.074, 3.955, 10.533], [5.911, 6.995, 7.741], [10.131, 15.088, 9.901], [11.303, 11.363, 8.58], [8.009, 9.349, 9.157], [2.558, 12.157, 9.655], [2.217, 13.25, 3.241], [0.047, 5.796, 2.169], [4.262, 3.648, 2.671], [10.458, 12.623, 14.465], [7.326, 5.617, 13.983], [5.548, 1.243, 5.89], [5.978, 12.328, 7.526], [0.002, 1.748, 13.838], [13.41, 13.481, 11.821], [6.051, 11.992, 11.631], [2.217, 6.945, 8.004], [7.772, 15.107, 12.93], [5.539, 13.184, 15.223], [7.438, 2.404, 0.727], [7.291, 5.082, 4.531], [1.02, 9.462, 12.409]]}}, "run_times": ["melt and quench on a learned NEP in LAMMPS, and an anneal on PET-MAD-S 1.6, 6 runs (100 atoms): 1,187 to 1,518 s each on 4 vCPUs (AMD EPYC).", "r²SCAN+rVV10 relaxation in VASP, 6 runs (100 atoms): 780 to 1,981 s each on 16 vCPUs (AMD EPYC, Intel Xeon).", "r²SCAN response to a field in VASP, 2 runs (100 atoms): 5,976 to 6,440 s each on 16 vCPUs (AMD EPYC).", "r²SCAN+rVV10 force constants in VASP, 2 runs (100 atoms): 535 to 867 s each on 16 vCPUs (AMD EPYC).", "r²SCAN+rVV10 elastic constants in VASP, 6 runs (100 atoms): 1,031 to 1,625 s each on 16 vCPUs (AMD EPYC, Intel Xeon).", "HSE06 levels in VASP, 4 runs (100 atoms): 154 to 185 s each on 16 vCPUs (AMD EPYC, Intel Xeon).", "r²SCAN optical spectrum in VASP, 4 runs (100 atoms): 399 to 781 s each on 16 vCPUs (AMD EPYC, Intel Xeon).", "r²SCAN response to a field in VASP, with no result, 2 runs: 60 to 122 s each on 16 vCPUs (AMD EPYC, Intel Xeon)."]}